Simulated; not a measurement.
{"material": "amorphous Al₄₁Si₂₉Ge₁₈B₁₂ oxide", "family": "silicate glasses and oxynitrides", "design": {"base": "Al", "second": "Si", "second_percent": 29, "third": "B", "third_percent": 12, "fourth": "Ge", "fourth_percent": 18, "nitrogen": 0}, "nominal_atomic_percent": {"Al": 14.99, "B": 4.39, "Ge": 6.58, "O": 63.44, "Si": 10.6}, "method": "One cell of this glass, which learned potentials quenched from the melt and DFT then relaxed. One cell's values scatter about the glass's. Springs kept the hot anions from pairing. So fast a quench leaves more disorder than a real glass has, and the composition may really crystallise or unmix. VASP then calculated the cells in r²SCAN+rVV10 at one k-point, without spin. A cell counts as relaxed if no force is over 0.15 eV/Å. A learned potential proposes how the ions follow a strain or a field, and directions in which it slides are pinned. That can leave one cell's modulus a fifth too high. The moduli are Voigt's averages, an upper bound. Neighbours are counted within 1.32 times the cation's usual distance to its three nearest anions, and their means are over the cations. The mean bond length averages each kind of bond's median. The formation energy is from the elements' crystals and molecules, whose runs had their own cutoff and k-meshes, with no correction. The electrons' responses are plain r²SCAN's. The spectrum is of independent electrons on a finer mesh, with the empty bands raised by HSE06's shift. Tauc's line is fitted where α is 30,000 to 200,000 per cm, and no gap is given where it ends well below the cells' lowest transitions. The index is at 633 nm, from ε∞ in a finite field, with that spectrum's dispersion.", "check_against_measurements": {"summary": "Against measurements on dense films and bulk glasses of oxides and oxynitrides, this method's mean error, and its root-mean-square error in a change, were: density 1% low and 5% (45 cases); Young's modulus 18% low and 21% (29 cases); index 1% high and 3% (34 cases); dielectric constant κ 3% low and 37% (76 cases); Tauc gap 13% low and 23% (31 cases, and 1 with no value). Over amorphous materials of all sorts, they were 1% high and 2% for 50 bond lengths, and 1% high and 13% for 53 coordination numbers. No formation energy or thermal conductivity was compared.", "properties": {"density": {"bar": "met", "least_change_taken_as_resolved": "12%"}, "Young's modulus": {"bar": "missed, with an error in a change of 21% (23% among films), against a bar of 11% and 64% for predicting no change", "least_change_taken_as_resolved": "26%"}, "refractive index": {"bar": "missed, with an error in a change of 4.1% among films, against a bar of 3.5% and 19% for predicting no change", "least_change_taken_as_resolved": "7%"}, "dielectric constant κ": {"bar": "missed, with an error in a change of 37% (45% among films), against a bar of 15% and 90% for predicting no change", "least_change_taken_as_resolved": "45%"}, "Tauc gap": {"bar": "missed, with an error in a change of 23%, against a bar of 9% and 39% for predicting no change", "least_change_taken_as_resolved": "26%"}, "mean bond length": {"bar": "missed, with an error in a change of 2.7% among films, against a bar of 2% and 22% for predicting no change", "least_change_taken_as_resolved": "4%"}, "mean coordination number": {"bar": "missed, with an error in a change of 13% (15% among films), against a bar of 10% and 69% for predicting no change", "least_change_taken_as_resolved": "17%"}}}, "atoms_in_the_cell": {"Al": 16, "B": 4, "Ge": 7, "O": 66, "Si": 11}, "density_g_per_cm3": 2.985, "youngs_modulus_gpa": 84.012, "mean_coordination": 4.079, "mean_bond_length_angstrom": 1.705, "formation_energy_ev_per_atom": -2.741, "static_dielectric_constant": 6.847, "refractive_index": 1.602, "tauc_gap_ev": 4.917, "bulk_modulus_gpa": 62.832, "shear_modulus_gpa": 32.89, "electronic_dielectric_constant": 2.529, "hse06_gap_between_levels_at_gamma_ev": 5.344, "failures": [], "structure_from_the_learned_potential": {"cubic_cell_side_angstrom": 10.972, "positions_angstrom": {"Al": [[5.891, 9.032, 4.44], [4.222, 7.713, 8.927], [8.517, 6.914, 3.431], [9.061, 6.622, 0.764], [8.953, 9.283, 6.882], [4.89, 5.011, 7.13], [7.603, 4.117, 2.216], [0.416, 10.461, 1.601], [1.048, 2.373, 1.55], [10.273, 8.055, 8.95], [9.902, 0.748, 5.886], [2.058, 9.482, 8.358], [8.606, 9.62, 1.476], [9.177, 2.482, 8.538], [6.78, 7.318, 8.39], [6.083, 10.161, 10.098]], "B": [[7.118, 0.039, 6.137], [10.634, 4.743, 9.804], [2.036, 0.124, 5.478], [3.493, 9.078, 6.349]], "Ge": [[5.918, 2.156, 10.701], [3.443, 1.836, 3.745], [1.864, 4.978, 5.82], [6.171, 2.095, 7.692], [4.698, 4.342, 0.948], [5.585, 0.078, 2.061], [1.614, 6.698, 10.18]], "O": [[8.433, 0.066, 2.445], [4.772, 10.336, 0.481], [2.5, 10.089, 6.539], [4.822, 5.889, 3.608], [9.485, 1.514, 4.421], [7.535, 5.334, 3.534], [0.798, 8.003, 5.007], [3.294, 8.292, 7.486], [0.874, 0.79, 6.124], [6.057, 5.221, 5.827], [3.285, 6.678, 9.976], [0.728, 3.982, 2.092], [7.632, 8.287, 7.305], [7.757, 10.004, 10.742], [2.477, 1.777, 2.329], [7.728, 2.751, 7.666], [6.533, 1.099, 0.974], [6.762, 7.468, 4.294], [7.06, 3.414, 10.238], [9.941, 6.088, 2.305], [9.577, 7.472, 10.367], [10.742, 9.376, 2.837], [4.372, 2.924, 10.925], [8.379, 0.11, 6.779], [3.313, 9.349, 9.665], [3.143, 0.877, 10.149], [5.443, 5.477, 10.824], [7.541, 6.001, 9.291], [0.719, 5.466, 9.295], [1.343, 3.314, 5.833], [10.069, 10.123, 0.394], [1.044, 8.148, 9.207], [10.249, 2.069, 7.158], [5.973, 0.96, 9.329], [2.015, 10.169, 0.964], [5.253, 6.498, 8.058], [3.871, 3.488, 4.148], [7.819, 5.326, 0.839], [9.946, 3.907, 9.068], [10.807, 1.145, 2.128], [3.31, 4.824, 1.837], [5.956, 9.522, 2.72], [1.546, 10.42, 4.319], [7.021, 10.097, 5.184], [1.733, 2.332, 8.29], [6.038, 0.795, 6.534], [8.68, 2.791, 2.286], [5.019, 3.35, 7.794], [3.211, 5.275, 6.797], [2.2, 5.498, 4.162], [5.945, 3.687, 1.972], [3.066, 1.057, 5.238], [4.398, 8.96, 5.386], [0.367, 5.731, 6.278], [10.258, 4.973, 0.162], [5.794, 8.602, 9.34], [4.958, 1.064, 3.295], [10.096, 9.916, 5.472], [1.12, 10.872, 8.97], [9.375, 7.07, 4.893], [1.204, 6.507, 0.924], [9.109, 1.152, 9.685], [0.93, 2.014, 10.808], [9.548, 9.68, 8.723], [10.215, 7.885, 7.182], [8.356, 7.925, 1.902]], "Si": [[6.22, 5.918, 4.426], [3.191, 10.411, 10.885], [0.294, 9.41, 4.375], [0.906, 2.234, 6.916], [1.673, 1.317, 9.57], [0.197, 5.34, 1.503], [9.193, 10.593, 10.027], [10.674, 7.098, 5.806], [9.274, 1.401, 2.845], [3.529, 4.916, 3.461], [6.96, 5.052, 10.412]]}}, "structure_relaxed_by_dft": {"cubic_cell_side_angstrom": 10.932, "positions_angstrom": {"Al": [[5.876, 8.989, 4.409], [4.216, 7.675, 8.914], [8.476, 6.883, 3.425], [9.037, 6.585, 0.768], [8.914, 9.255, 6.861], [4.865, 4.987, 7.11], [7.565, 4.091, 2.199], [0.414, 10.404, 1.604], [1.052, 2.355, 1.554], [10.242, 8.045, 8.936], [9.865, 0.747, 5.879], [2.062, 9.446, 8.326], [8.566, 9.571, 1.47], [9.118, 2.501, 8.501], [6.762, 7.294, 8.348], [6.051, 10.128, 10.052]], "B": [[7.084, 0.038, 6.095], [10.597, 4.73, 9.787], [2.031, 0.118, 5.46], [3.491, 9.024, 6.319]], "Ge": [[5.88, 2.164, 10.646], [3.452, 1.828, 3.729], [1.85, 4.958, 5.794], [6.133, 2.078, 7.649], [4.671, 4.359, 0.912], [5.607, 0.086, 2.057], [1.616, 6.674, 10.172]], "O": [[8.383, 0.06, 2.435], [4.77, 10.304, 0.486], [2.492, 10.04, 6.515], [4.793, 5.891, 3.592], [9.453, 1.502, 4.41], [7.5, 5.301, 3.514], [0.796, 7.957, 5.009], [3.3, 8.246, 7.463], [0.866, 0.782, 6.105], [6.027, 5.176, 5.803], [3.288, 6.641, 9.969], [0.732, 3.956, 2.118], [7.572, 8.274, 7.243], [7.718, 9.974, 10.708], [2.495, 1.752, 2.304], [7.688, 2.744, 7.591], [6.522, 1.125, 0.96], [6.749, 7.432, 4.282], [7.04, 3.405, 10.16], [9.901, 6.064, 2.332], [9.555, 7.459, 10.351], [10.683, 9.316, 2.828], [4.331, 2.945, 10.84], [8.339, 0.113, 6.759], [3.319, 9.312, 9.631], [3.142, 0.874, 10.119], [5.444, 5.492, 10.764], [7.552, 5.992, 9.238], [0.746, 5.426, 9.284], [1.335, 3.292, 5.788], [10.03, 10.097, 0.394], [1.049, 8.126, 9.191], [10.211, 2.067, 7.147], [5.94, 0.947, 9.278], [2.007, 10.117, 0.971], [5.24, 6.459, 8.039], [3.852, 3.49, 4.127], [7.798, 5.295, 0.83], [9.878, 3.917, 9.053], [10.775, 1.126, 2.129], [3.283, 4.833, 1.811], [5.954, 9.468, 2.687], [1.538, 10.373, 4.296], [7.007, 10.068, 5.127], [1.747, 2.336, 8.255], [5.99, 0.777, 6.492], [8.653, 2.778, 2.265], [4.974, 3.33, 7.766], [3.192, 5.276, 6.772], [2.168, 5.49, 4.136], [5.906, 3.678, 1.94], [3.065, 1.052, 5.223], [4.384, 8.908, 5.342], [0.348, 5.689, 6.281], [10.229, 4.973, 0.19], [5.785, 8.561, 9.312], [4.98, 1.061, 3.306], [10.06, 9.876, 5.465], [1.124, 10.836, 8.935], [9.327, 7.049, 4.891], [1.202, 6.501, 0.96], [9.061, 1.171, 9.646], [0.931, 2.03, 10.77], [9.503, 9.657, 8.691], [10.169, 7.855, 7.179], [8.32, 7.884, 1.895]], "Si": [[6.193, 5.887, 4.408], [3.189, 10.368, 10.858], [0.286, 9.358, 4.363], [0.904, 2.229, 6.891], [1.677, 1.323, 9.537], [0.206, 5.323, 1.54], [9.148, 10.574, 9.995], [10.621, 7.059, 5.809], [9.24, 1.391, 2.834], [3.505, 4.916, 3.433], [6.955, 5.042, 10.353]]}}, "run_times": ["melt and quench on the learned potential PET-MAD-S 1.6 (with VASP's single points, to correct its pressure), 6 runs (99 to 104 atoms): 7,274 to 12,871 s each on 4 vCPUs (AMD EPYC).", "r²SCAN+rVV10 relaxation in VASP, 6 runs (99 to 104 atoms): 448 to 784 s each on 16 vCPUs (AMD EPYC, Intel Xeon).", "r²SCAN response to a field in VASP, 4 runs (99 to 104 atoms): 803 to 2,309 s each on 16 vCPUs (AMD EPYC, Intel Xeon).", "r²SCAN response to a field in VASP (again, by damped steps, as the Born charges had missed their sum rule), 3 runs (99 to 104 atoms): 2,017 to 2,819 s each on 16 vCPUs (AMD EPYC).", "r²SCAN+rVV10 force constants in VASP, 4 runs (99 to 104 atoms): 982 to 1,820 s each on 16 vCPUs (AMD EPYC, Intel Xeon).", "r²SCAN+rVV10 elastic constants in VASP, 6 runs (99 to 104 atoms): 1,497 to 3,543 s each on 16 vCPUs (AMD EPYC, Intel Xeon).", "HSE06 levels in VASP, 4 runs (99 to 104 atoms): 156 to 200 s each on 16 vCPUs (AMD EPYC, Intel Xeon).", "r²SCAN optical spectrum in VASP, 4 runs (99 to 104 atoms): 503 to 782 s each on 16 vCPUs (AMD EPYC)."]}